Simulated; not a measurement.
{"formula": "Y2InSe", "space_group": "R-3m", "property": "electric field gradients and quadrupole couplings", "method": {"name": "r²SCAN+rVV10", "program": "dft", "known_error": "In our tests on 74 crystals, 83 quadrupole couplings of various elements lay typically 10% from the measured ones, and within 25% four times in five, though small ones can be far off."}, "notes": ["The gradients are for atoms at rest. Vzz is the tensor's principal value of largest size. A coupling is the size of eQVzz/h, for the isotope's tabulated quadrupole moment Q (Stone, IAEA, INDC(NDS)-0833, 2021).", "Spin–orbit coupling is left out, which can move the gradients at and beside In. In our tests it moved some heavy elements' by next to nothing, and Bi's in Bi₂Se₃ by over half."], "caution": "Some of these results are doubtful; see the notes after them.", "structure": {"cell": {"a": 3.96, "c": 23.247}, "sites": [["Y", "6c", 0, 0, 0.2418], ["In", "3a", 0, 0, 0], ["Se", "3b", 0, 0, 0.5]], "relaxed_in": "r²SCAN+rVV10", "starting_structure": "a calculated one from the Alexandria database"}, "values": {"sites": {"Y": {"Vzz_1e21_V_per_m2": 0.9, "asymmetry": 0.0}, "In": {"Vzz_1e21_V_per_m2": -22.9, "asymmetry": 0.0, "Vzz_axis": "along c", "isotope": "115In", "quadrupole_coupling_size_MHz": 428, "highest_NQR_line_MHz": 71.3}, "Se": {"Vzz_1e21_V_per_m2": -0.3, "asymmetry": 0.0}}}, "ground_state": {"method": "r²SCAN+rVV10", "program": "dft", "energy_above_hull_meV_per_atom": 42, "magnetic_order": "none"}, "notes_on_the_results": {"notes": ["By Löwdin's projections, In's p orbital along the axis of Vzz holds 1.05 electrons, and the two across it 0.69 each on average. These counts move charge from anions to cations, so they compare only between sites with like neighbours, and to about 0.03 electron. In our tests such counts followed large changes of a gradient, but not always those of about 10%.", "At Y and Se, a coarser mesh of k-points may change the gradient by up to a quarter, or by 0.04 × 10²¹ V/m² where it is small.", "The remaining notes are on the crystal's structure and ground state.", "The crystal lies 42 meV per atom above another structure of this formula, one from Alexandria in space group Cmcm."]}, "run_times": {"this_property": ["r²SCAN+rVV10 single point with electric field gradients, 2 runs (4 atoms): 10 s (4,624 k-points) and 21 s (10,800 k-points) on 16 vCPUs (AMD EPYC).", "r²SCAN+rVV10 single point (4 atoms, 2,646 k-points): 31 s on 4 vCPUs (AMD EPYC).", "Together these used 10 vCPU-minutes."]}}